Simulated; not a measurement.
{"formula": "HoPt3", "space_group": "Pm-3m", "property": "relaxed structure and ground state", "method": {"name": "revPBE+D3", "program": "our DFT code", "in_general": "The crystal is relaxed with density functional theory in our DFT code, a plane-wave PAW code, using revPBE+D3, with spin. That is revPBE, a GGA functional, with the D3(BJ) correction for dispersion forces. DFT starts from a learned potential's guess (PET-MAD or PET-OMat) where that lies near the starting structure, and from the starting structure too where the guess goes far. A few collinear magnetic orders are tried wherever a moment survives, and the relaxation keeps the starting symmetry unless such an order lowers it. All this is at 0 K, for perfectly ordered crystals, without zero-point energy, spin–orbit coupling or a Hubbard U.", "caveats": ["Holding 4f in the core can leave false steps in formation energy against La and Lu, which keep it in the valence. We haven't measured them in revPBE+D3. A frozen 4f shell overstates the lanthanides' contraction. In our r²SCAN tests against measured cells, insulators' volumes were typically 2% too large with Pr or Nd and 1 to 2% too small with Dy to Tm, against 0.5% too large with Y, La or Lu.", "Our PAW files hold the 4f electrons of Ho in the core, as those of a trivalent ion, so its 4f moments and levels are left out unless a method treats that shell by name."]}, "notes": ["Ho is calculated as trivalent, with its 4f electrons held in the core, so their moment and levels are left out. Its PAW file is pslibrary's, regenerated by Quantum ESPRESSO 7.5's atomic code with an added f projector that was set by agreement with VASP.", "Holding 4f in the core can leave false steps in formation energy against La and Lu, which keep it in the valence. We haven't measured them in revPBE+D3. A frozen 4f shell overstates the lanthanides' contraction. In our r²SCAN tests against measured cells, insulators' volumes were typically 2% too large with Pr or Nd and 1 to 2% too small with Dy to Tm, against 0.5% too large with Y, La or Lu."], "values": {"volume_Å3_per_atom": 16.47, "density_g_per_cm3": 18.91, "formation_energy_eV_per_atom": -1.034, "band_gap_eV": 0.0, "magnetic_order_without_4f_moments": "none"}, "structure": {"cell": {"a": 4.039}, "sites": [["Ho", "1a", 0, 0, 0], ["Pt", "3c", 0, 0.5, 0.5]], "relaxed_in": "revPBE+D3", "starting_structure": "a measured one from the Crystallography Open Database", "before_relaxation": {"space_group": "Pm-3m", "cell": {"a": 4.058}, "sites": [["Ho", "1a", 0, 0, 0], ["Pt", "3c", 0, 0.5, 0.5]]}}, "measured": ["Measured at an unlisted temperature: a = 4.058 Å (Moriarty et al., Acta Crystallographica 19, 285, 1965; COD 2310228). The relaxed volume is 1.4% smaller."], "notes_on_the_results": {"notes": ["Relaxed HoPt₃: space group Pm-3m, 4 atoms in the primitive cell, 16.47 Å³ per atom, 18.91 g/cm³", "Neighbours: Ho has 12 Pt at 2.86 Å [cuboctahedron]. Pt has 4 Ho at 2.86 Å and 8 Pt at 2.86 Å [cuboctahedron].", "Formation energy: −1.034 eV per atom, from hcp Ho (space group P6_3/mmc) and fcc Pt (space group Fm-3m).", "Magnetism: no moments. No lower state came from starting with parallel spins. Ho's 4f moment is left out, since its 4f electrons are held in the core.", "Band gap (revPBE+D3): none, so it is a metal. The density of states at the Fermi level, averaged over about 0.1 eV, is 0.74 per eV per atom."]}, "run_times": {"this_calculation": ["Our DFT code, revPBE+D3 single point, 4 runs (4 atoms): from 3 s (500 k-points, spin-polarised, light settings) to 7 s (500 k-points, light settings) on 4 vCPUs (Intel Xeon), summing to 19 s.", "Our DFT code, revPBE+D3 relaxation, 2 runs (4 atoms): 28 s (9×9×9 k-mesh, 6 steps) and 48 s (3,456 k-points, 4 steps) on 4 vCPUs (Intel Xeon).", "Our DFT code, revPBE+D3 single point with band energies (4 atoms, 686 k-points, bands at 140 k-points): 5 s on 4 vCPUs (Intel Xeon).", "s-dftd3, D3 dispersion energies at several volumes (4 atoms): 1 s on 4 vCPUs (AMD EPYC).", "Together these used 6.7 vCPU-minutes."]}}